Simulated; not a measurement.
{"formula": "NaLiCdF4", "space_group": "Imma", "property": "band gap", "method": {"name": "HSE06, without phonons or spin–orbit coupling, but for the values that name the coupling", "program": "dft"}, "values": {"band_gap_eV": 6.24, "gap_type": "direct", "valence_top_at": "Γ", "conduction_bottom_at": "Γ", "least_direct_gap_eV": 6.24, "band_gap_with_spin_orbit_eV": 6.23}, "structure": {"cell": {"a": 6.233, "b": 6.558, "c": 8.955}, "sites": [["Na", "4c", 0.25, 0.25, 0.25], ["Li", "4e", 0, 0.25, 0.6371], ["Cd", "4a", 0, 0, 0], ["F", "8h", 0, 0.0016, 0.7553], ["F", "8i", 0.2479, 0.25, 0.9962]], "relaxed_in": "r²SCAN", "starting_structure": "a calculated one from the Alexandria database"}, "ground_state": {"method": "r²SCAN", "program": "dft", "energy_above_hull_meV_per_atom": 68, "band_gap_eV": 4.85, "magnetic_order": "none"}, "notes_on_the_results": {"notes": ["The gap with spin–orbit coupling is HSE06's, less the 0.01 eV that the coupling takes from the gap in r²SCAN on this structure."], "on_the_method": {"known_error": "In our tests on 19 halides to which it gave over 6 eV, HSE06 was 2 eV narrower than the measured gap on average."}}, "run_times": {"this_property": ["HSE06 single point with band energies (14 atoms, 3×3×3 k-mesh, bands at 5 k-points): 17 s on 16 vCPUs (Intel Xeon).", "r²SCAN+SOC single point with band energies (14 atoms, 48 k-points, with a search for the band edges over many further k-points): 14 s on 16 vCPUs (Intel Xeon).", "Together these used 8.3 vCPU-minutes.", "Of these, the runs added for a study of the band edges with spin–orbit coupling (methods run: r²SCAN+SOC) used 3.7 vCPU-minutes.", "A calculation may also rest on runs that weren't added for it."]}}